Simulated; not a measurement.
{"formula": "Bi2MgRuO6", "space_group": "P2_1/c", "property": "magnetic ground state among collinear orders", "method": {"name": "r²SCAN", "program": "dft", "known_error": "On insulators without a U in our tests, it told rightly whether a magnet has a net moment or is an antiferromagnet in 124 of 135, missed measured ordered moments by 0.4 μB on average, and gave an order to 9 of 22 that really have none. Its competing phases and elements may have used one too. Put on one zero, their energies agreed within 0.13 meV per atom in nine of ten, but about one magnetic run in fifty ended in another state."}, "notes": ["The moments are spins alone, and a site's is that within a sphere whose radius is about 0.4 of its atom's shortest bond. That holds only a third to three quarters of a 4d or 5d ion's spin.", "A label such as O3 counts that element's sites, in the structure's order.", "The values with spin–orbit coupling rest on a further run, with no atom moved and the spins started along c. All the others leave it out.", "The magnetic orders were compared without spin–orbit coupling, which is strong on Ru, and can change which is lowest."], "caution": "Some of these results are doubtful; see the notes after them.", "values": {"magnetic_order": "antiferromagnetic", "kind_of_order_is_decided_in_this_method": true, "net_moment_μB_per_formula_unit": 0.0, "site_moments_μB": {"Ru": [1.07, -1.07], "O3": [0.16, -0.16]}, "with_spin_orbit": {"sizes_of_spin_moments_μB": {"Ru": 1.06, "O": {"from": 0.01, "to": 0.16}}}, "without_it_on_the_same_k_points": {"sizes_of_spin_moments_μB": {"Ru": 1.07, "O": {"from": 0.01, "to": 0.16}}}, "list_of_orders": [{"order": "the ground state's order (spins opposed in all of the Ru–Ru pairs at 5.47 Å, all at 5.55 Å and none at 5.74 Å)", "energy_meV_per_magnetic_atom": -11.7}, {"order": "spins opposed in all of the Ru–Ru pairs at 5.47 Å, half at 5.55 Å and all at 5.74 Å", "energy_meV_per_magnetic_atom": -5.9}, {"order": "spins opposed in none of the Ru–Ru pairs at 5.47 Å, half at 5.55 Å and all at 5.74 Å", "energy_meV_per_magnetic_atom": -5.4}, {"order": "spins opposed in none of the Ru–Ru pairs at 5.47 Å, all at 5.55 Å and none at 5.74 Å", "energy_meV_per_magnetic_atom": -4.7}, {"order": "parallel spins", "energy_meV_per_magnetic_atom": 0}]}, "structure": {"cell": {"a": 5.468, "b": 5.739, "c": 9.504, "beta": 123.51}, "sites": [["Bi", "4e", 0.2276, 0.0661, 0.7281], ["Mg", "2a", 0, 0, 0], ["Ru", "2d", 0.5, 0, 0.5], ["O", "4e", 0.1582, 0.0337, 0.2541], ["O", "4e", 0.1995, 0.6807, 0.0216], ["O", "4e", 0.3568, 0.223, 0.0517]], "relaxed_in": "r²SCAN", "starting_structure": "a calculated one from the Alexandria database"}, "ground_state": {"method": "r²SCAN", "program": "dft", "energy_above_hull_meV_per_atom": 24}, "notes_on_the_results": {"notes": ["By their coarse meshes of k-points, the list's energies can be several meV off.", "One compound that might be among its lowest competing phases, Bi₁₅Ru₁₆O₅₅ (from the Materials Project, space group Cm, with 172 atoms in its primitive cell), went uncalculated, so the energy above the hull may be too low.", "Spins are opposed in all of the Ru–Ru pairs at 5.47 Å and in all at 5.55 Å. The spins form alternating (1 0 −2) layers, 4.4 Å apart.", "This is the lowest state found from nine collinear starts. The list's distances and energies, per Ru, are from rougher runs with fewer k-points, on the structure relaxed from parallel spins. With the full k-points, and relaxed only where that promised a gain, this state lies 11.6 meV per Ru below parallel spins. Relaxing this order promised next to no gain, so its structure is the one to which the parallel start relaxed. The list leaves out further states, from −3.1 up.", "The ground state's band edges weren't searched for again with spin–orbit coupling, so its gap with that may be too wide.", "Without a U, the gap in r²SCAN of a compound with moments on an open d shell can be several times too narrow."]}}